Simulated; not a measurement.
{"formula": "Sr4PtAu", "space_group": "P4/mmm", "property": "relaxed structure and formation energy", "method": {"name": "r²SCAN", "program": "our DFT code", "known_error": "On alloys and other crystals with few anions or none in our tests, it missed measured formation enthalpies by 0.05 eV per atom and volumes by 1.5% on average. Its competing phases and elements may have used any of our builds. Put on one zero, their energies agreed within 0.13 meV per atom in nine of ten, but about one magnetic run in fifty ended in another state."}, "notes": ["A learned potential took the relaxation's first steps, and DFT finished it. No distortion of lower symmetry was looked for, except any that an order of spins or orbitals brings, so the crystal may be unstable against one.", "The values with spin–orbit coupling rest on a further run, with no atom moved. All the others leave it out. In our tests on six compounds, our DFT code and VASP differed by 0.01 eV per atom on average in the coupling's effect on the formation energy.", "The hull is built from a list of measured and predicted phases of these elements, in the same method. Most of those were relaxed by a learned potential and then loosely by DFT, which in a few left the potential's cell as it was.", "In our tests the cohesive energies of 22 transition metals missed by 0.4 eV per atom on average, and a compound carries its elements' errors in proportion.", "The states at the Fermi level are averaged over about 0.1 eV.", "The formation energy is relative to fcc Sr (ferromagnetic in r²SCAN, unlike the real metal; the moments lower that metal by about 8 meV per Sr atom), fcc Pt and fcc Au.", "Our list of phases has no other structure of this formula, so none was compared."], "values": {"formation_energy_eV_per_atom": -0.621, "energy_above_hull_meV_per_atom": 39, "cohesive_energy_eV_per_atom": 3.33, "band_gap_eV": 0.0, "states_at_fermi_level_per_eV_per_atom": 0.62, "unenhanced_sommerfeld_coefficient_mJ_per_K2_per_mol_of_atoms": 1.47, "density_g_per_cm3": 5.87, "volume_Å3_per_atom": 35.02, "magnetic_order": "none", "formation_energy_with_spin_orbit_eV_per_atom": -0.61, "band_gap_with_spin_orbit_eV": 0.0, "states_at_fermi_level_with_spin_orbit_per_eV_per_atom": 0.68, "dimensions_of_bonding": 3, "is_polar": false, "nearest_neighbours_Å": {"Sr–Pt": 3.21, "Sr–Au": 3.28}, "neighbours": {"Sr": "2 Pt at 3.21 Å, 2 Au at 3.28 Å and 6 Sr (1 at 3.64, 4 at 3.74 and 1 at 3.86 Å)", "Pt": "8 Sr at 3.21 Å [cube]", "Au": "8 Sr at 3.28 Å [cube]"}, "lowest_mixture_of_other_formulas": [{"formula": "Sr3Au2", "space_group": "R-3", "share_of_atoms": 0.417, "formation_energy_eV_per_atom": -0.693, "structure_is_from": "the Materials Project"}, {"formula": "Sr7Pt3", "space_group": "Pnma", "share_of_atoms": 0.417, "formation_energy_eV_per_atom": -0.664, "structure_is_from": "the Materials Project"}, {"formula": "Sr3Pt", "space_group": "P6_322", "share_of_atoms": 0.167, "formation_energy_eV_per_atom": -0.571, "structure_is_from": "OQMD"}], "energy_above_that_mixture_meV_per_atom": 39}, "structure": {"cell": {"a": 5.291, "c": 7.506}, "sites": [["Sr", "4i", 0, 0.5, 0.2426], ["Pt", "1a", 0, 0, 0], ["Au", "1d", 0.5, 0.5, 0.5]], "relaxed_in": "r²SCAN", "before_relaxation": {"source": "a calculated one from the Alexandria database", "space_group": "P4/mmm", "cell": {"a": 5.328, "c": 7.569}, "sites": [["Sr", "4i", 0, 0.5, 0.2421], ["Pt", "1a", 0, 0, 0], ["Au", "1d", 0.5, 0.5, 0.5]]}}, "notes_on_the_results": {"notes": ["No lower state came from starting with parallel spins."]}, "run_times": {"relaxation_and_ground_state": ["The learned potential PET-MAD, first guess at the structure, which DFT may not use (6 atoms): 9 s on 4 vCPUs (AMD EPYC).", "Our DFT code, r²SCAN single point, 4 runs (6 atoms): from 8 s (150 k-points, light settings) to 18 s (150 k-points, spin-polarised, light settings) on 4 vCPUs, summing to 45 s.", "Our DFT code, r²SCAN relaxation, 3 runs (6 atoms, 4 steps): from 8 s (490 k-points) to 13 s (245 k-points, spin-polarised) on 16 vCPUs, summing to 32 s.", "Our DFT code, r²SCAN relaxation (6 atoms, 245 k-points, 3 steps): 22 s on 4 vCPUs (Intel Xeon).", "Our DFT code, r²SCAN single point with band energies (6 atoms, 216 k-points, bands at 123 k-points): 21 s on 4 vCPUs (AMD EPYC).", "Our DFT code, r²SCAN single point with density of states (6 atoms, 108 k-points, 864-point k-mesh for the density of states): 9 s on 4 vCPUs (AMD EPYC).", "Our DFT code, r²SCAN+SOC single point with density of states (6 atoms, 108 k-points, 864-point k-mesh for the density of states): 18 s on 16 vCPUs (Intel Xeon).", "Together these used 20 vCPU-minutes."]}}